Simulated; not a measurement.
{"formula": "Cs5CaNi4F15", "space_group": "P6_3/mmc", "property": "magnetic ground state among collinear orders", "method": {"name": "r²SCAN+U (U = 2.4 eV on Ni)", "program": "dft", "known_error": "On oxides and halides with a U in our tests, it told rightly whether a magnet has a net moment or is an antiferromagnet in 158 of 184, missed measured ordered moments by 0.3 μB on average, and gave an order to 10 of 11 that really have none. Its competing phases and elements may have used any of our builds. Put on one zero, their energies agreed within 0.13 meV per atom in nine of ten, but about one magnetic run in fifty ended in another state."}, "notes": ["The moments are spins alone, and a site's is that within a sphere whose radius is about 0.4 of its atom's shortest bond.", "A label such as Ni1 counts that element's sites, in the structure's order.", "In our tests on five chlorides and bromides, the gap in r²SCAN with a U was up to 1.5 eV too narrow. We have tested no fluoride, whose gap may be several eV too narrow."], "caution": "Some of these results are doubtful; see the notes after them.", "structure": {"cell": {"a": 6.226, "c": 25.256}, "sites": [["Cs", "2c", "1/3", "2/3", 0.25], ["Cs", "4e", 0, 0, 0.1555], ["Cs", "4f", "1/3", "2/3", 0.058], ["Ca", "2a", 0, 0, 0], ["Ni", "4f", "1/3", "2/3", 0.5913], ["Ni", "4f", "1/3", "2/3", 0.6975], ["F", "6h", 0.8088, 0.6176, 0.25], ["F", "12k", 0.175, 0.35, 0.5498], ["F", "12k", 0.4749, 0.9498, 0.6465]], "relaxed_in": "r²SCAN+U (U = 2.4 eV on Ni)", "starting_structure": "a measured one from the Crystallography Open Database"}, "values": {"magnetic_order": "ferromagnetic", "kind_of_order_is_decided_in_this_method": false, "net_moment_μB_per_formula_unit": 8.0, "magnetisation_T": 0.22, "site_moments_μB": {"Ni1": 1.75, "Ni2": 1.73, "F1": 0.06, "F3": 0.07}, "list_of_orders": [{"order": "spins opposed in none of the Ni2–Ni2 pairs at 2.65 Å, none of the Ni1–Ni2 pairs at 2.68 Å and 1/3 of the Ni1–Ni1 pairs at 5.85 Å", "energy_meV_per_magnetic_atom": -0.1}, {"order": "spins opposed in none of the Ni2–Ni2 pairs at 2.65 Å, none of the Ni1–Ni2 pairs at 2.68 Å and all of the Ni1–Ni1 pairs at 5.85 Å", "energy_meV_per_magnetic_atom": -0.1}, {"order": "parallel spins", "energy_meV_per_magnetic_atom": 0}, {"order": "spins opposed in all of the Ni2–Ni2 pairs at 2.65 Å, none of the Ni1–Ni2 pairs at 2.68 Å and 1/3 of the Ni1–Ni1 pairs at 5.85 Å", "energy_meV_per_magnetic_atom": 1.3}]}, "ground_state": {"method": "r²SCAN+U", "program": "dft", "energy_above_hull_meV_per_atom": 1}, "notes_on_the_results": {"notes": ["By their coarse meshes of k-points, the list's energies can be several meV off.", "The magnetic order is undecided, since the lowest states are too close to rank with confidence. One of them has opposed spins and no net moment, and the values are for another.", "No state is clearly lower than this one, of those found from 40 collinear starts. The list's distances and energies, per Ni, are from rougher runs with fewer k-points, on the structure relaxed from parallel spins. With the two compared states relaxed and with the full k-points, the lowest of them lies 0.1 meV per Ni below this state, which is too little to count. In the rougher runs, an opposed order at +2.7 meV per Ni has a gap in r²SCAN+U that is 0.10 eV wider than parallel spins'. The list leaves out further states, from 0.0 up."]}}